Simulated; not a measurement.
{"series": "A free film of polar orthorhombic (Pca2₁) Hf0.5Zr0.5O2 with (100) faces, 6 layers of cations thick, at its crystal's own lattice, with n × (HF taken up) on each face of the cell", "what_changes": "the number n", "about": "These values are gathered from the members' own records, and the series may have further members that aren't given here. A pair of members is compared in the methods that have both. The methods disagree on it if two put it in opposite orders, each by more than any stated margin, and it's otherwise too close to tell if one is within that margin. Signs are counted likewise. A percentage is null where the mean size is within the margin. Agreement between methods doesn't show that they're right.", "quantities": [{"quantity": "the mean surface energy of its two faces, against free HF at 0 K, in J/m²", "methods_and_checks": ["Single points, in VASP unless another code is named, on r²SCAN+rVV10 structures that the learned potential PET-MAD searched, at 0 K with static nuclei. One-shot HSE06 is HSE06's energy and levels on r²SCAN+rVV10's orbitals, without self-consistency. It hasn't been checked against measurements. A search with twice the effort, from another seed, found a lower form, by over 0.02 J/m², in 3 of 34 films with an ending or moved ions that keep their phase. The largest gain was 0.09 J/m², or 8% of their mean surface energy. The records give the forms so found, but a film with no such start may have missed as much."], "members": [{"member": "n = 1", "note": "The bare film that its change counts from is only metastable, 0.04 J/m² over one that has left the phase, in r²SCAN+rVV10.", "r²SCAN+rVV10": 0.262, "r²SCAN": 0.088, "PBEsol": 0.089, "LDA": 0.071, "one-shot HSE06": 0.087, "HSE06": 0.084}, {"member": "n = 2", "note": "The bare film that its change counts from is only metastable, 0.04 J/m² over one that has left the phase, in r²SCAN+rVV10.", "r²SCAN+rVV10": -0.834, "r²SCAN": -0.927, "PBEsol": -0.817, "LDA": -1.056, "one-shot HSE06": -0.802, "HSE06": -0.807}], "agreement": {"margin": 0.02, "all methods": {"on_each_member's_sign": {"agree": 2, "disagree": 0}, "on_each_pair's_order": {"agree": 1, "disagree": 0}}, "r²SCAN against r²SCAN+rVV10": {"on_each_member's_sign": {"agree": 2, "disagree": 0}, "on_each_pair's_order": {"agree": 1, "disagree": 0}, "mean_difference": -0.134, "mean_absolute_difference_as_percent_of_the_mean_size": 24.4, "mean_absolute_difference_in_changes_between_members_as_percent_of_their_mean_size": 7.4}, "PBEsol against r²SCAN+rVV10": {"on_each_member's_sign": {"agree": 2, "disagree": 0}, "on_each_pair's_order": {"agree": 1, "disagree": 0}, "mean_difference": -0.078, "mean_absolute_difference_as_percent_of_the_mean_size": 17.3, "mean_absolute_difference_in_changes_between_members_as_percent_of_their_mean_size": 17.3}, "LDA against r²SCAN+rVV10": {"on_each_member's_sign": {"agree": 2, "disagree": 0}, "on_each_pair's_order": {"agree": 1, "disagree": 0}, "mean_difference": -0.207, "mean_absolute_difference_as_percent_of_the_mean_size": 37.7, "mean_absolute_difference_in_changes_between_members_as_percent_of_their_mean_size": 2.8}, "one-shot HSE06 against r²SCAN+rVV10": {"on_each_member's_sign": {"agree": 2, "disagree": 0}, "on_each_pair's_order": {"agree": 1, "disagree": 0}, "mean_difference": -0.0715, "mean_absolute_difference_as_percent_of_the_mean_size": 18.9, "mean_absolute_difference_in_changes_between_members_as_percent_of_their_mean_size": 18.9}, "HSE06 against r²SCAN+rVV10": {"on_each_member's_sign": {"agree": 2, "disagree": 0}, "on_each_pair's_order": {"agree": 1, "disagree": 0}, "mean_difference": -0.0755, "mean_absolute_difference_as_percent_of_the_mean_size": 18.7, "mean_absolute_difference_in_changes_between_members_as_percent_of_their_mean_size": 18.7}}}, {"quantity": "the film's energy over the compound's usual crystal, against free HF at 0 K, in meV per cation", "methods_and_checks": ["Single points, in VASP unless another code is named, on r²SCAN+rVV10 structures that the learned potential PET-MAD searched, at 0 K with static nuclei. One-shot HSE06 is HSE06's energy and levels on r²SCAN+rVV10's orbitals, without self-consistency. It hasn't been checked against measurements. A search with twice the effort, from another seed, found a lower form, by over 0.02 J/m², in 3 of 34 films with an ending or moved ions that keep their phase. The largest gain was 0.09 J/m², or 8% of their mean surface energy. The records give the forms so found, but a film with no such start may have missed as much."], "members": [{"member": "n = 1", "note": "The bare film that its change counts from is only metastable, 0.04 J/m² over one that has left the phase, in r²SCAN+rVV10.", "r²SCAN+rVV10": 108.1, "r²SCAN": 77.9, "PBEsol": 78.8, "LDA": 62.0, "one-shot HSE06": 89.1, "HSE06": 88.7}, {"member": "n = 2", "note": "The bare film that its change counts from is only metastable, 0.04 J/m² over one that has left the phase, in r²SCAN+rVV10.", "r²SCAN+rVV10": -182.4, "r²SCAN": -191.2, "PBEsol": -161.5, "LDA": -236.8, "one-shot HSE06": -146.6, "HSE06": -147.5}], "agreement": {"margin": 3.0, "all methods": {"on_each_member's_sign": {"agree": 2, "disagree": 0}, "on_each_pair's_order": {"agree": 1, "disagree": 0}}, "r²SCAN against r²SCAN+rVV10": {"on_each_member's_sign": {"agree": 2, "disagree": 0}, "on_each_pair's_order": {"agree": 1, "disagree": 0}, "mean_difference": -19.5, "mean_absolute_difference_as_percent_of_the_mean_size": 13.4, "mean_absolute_difference_in_changes_between_members_as_percent_of_their_mean_size": 7.4}, "PBEsol against r²SCAN+rVV10": {"on_each_member's_sign": {"agree": 2, "disagree": 0}, "on_each_pair's_order": {"agree": 1, "disagree": 0}, "mean_difference": -4.2, "mean_absolute_difference_as_percent_of_the_mean_size": 17.3, "mean_absolute_difference_in_changes_between_members_as_percent_of_their_mean_size": 17.3}, "LDA against r²SCAN+rVV10": {"on_each_member's_sign": {"agree": 2, "disagree": 0}, "on_each_pair's_order": {"agree": 1, "disagree": 0}, "mean_difference": -50.2, "mean_absolute_difference_as_percent_of_the_mean_size": 34.6, "mean_absolute_difference_in_changes_between_members_as_percent_of_their_mean_size": 2.9}, "one-shot HSE06 against r²SCAN+rVV10": {"on_each_member's_sign": {"agree": 2, "disagree": 0}, "on_each_pair's_order": {"agree": 1, "disagree": 0}, "mean_difference": 8.4, "mean_absolute_difference_as_percent_of_the_mean_size": 18.9, "mean_absolute_difference_in_changes_between_members_as_percent_of_their_mean_size": 18.9}, "HSE06 against r²SCAN+rVV10": {"on_each_member's_sign": {"agree": 2, "disagree": 0}, "on_each_pair's_order": {"agree": 1, "disagree": 0}, "mean_difference": 7.75, "mean_absolute_difference_as_percent_of_the_mean_size": 18.7, "mean_absolute_difference_in_changes_between_members_as_percent_of_their_mean_size": 18.7}}}, {"quantity": "the film's gap, in eV", "methods_and_checks": ["Single points, in VASP unless another code is named, on r²SCAN+rVV10 structures that the learned potential PET-MAD searched, at 0 K with static nuclei. One-shot HSE06 is HSE06's energy and levels on r²SCAN+rVV10's orbitals, without self-consistency. The crystals' ionisation energies in HSE06, one-shot or self-consistent, against 9 from photoemission on oxides and GaN: 7% off on average (our mark is 10%), and 3 are too large in size; the changes between them are 71% off (mark 50%), and 24 of 27 go the right way. This missed our marks. A search with twice the effort, from another seed, found a lower form, by over 0.02 J/m², in 3 of 34 films with an ending or moved ions that keep their phase. The largest gain was 0.09 J/m², or 8% of their mean surface energy. The records give the forms so found, but a film with no such start may have missed as much. With hydrogen on the faces, the levels depend on which of several nearly tied arrangements is lowest. In 33 of our first 94 watered films with several forms, those within 0.1 eV of each other differed by over 0.5 eV in the vacuum's step, and by up to 1.9 eV, or 30% of an ionisation energy. One-shot gaps are wider than self-consistent ones by 10% in TiO2, 32% in CeO2, and within 5% of them in our other compounds that had both."], "members": [{"member": "n = 1", "note": "The bare film that its change counts from is only metastable, 0.04 J/m² over one that has left the phase, in r²SCAN+rVV10.", "r²SCAN+rVV10": 4.44, "one-shot HSE06": 5.7, "HSE06": 5.59}, {"member": "n = 2", "note": "The bare film that its change counts from is only metastable, 0.04 J/m² over one that has left the phase, in r²SCAN+rVV10.", "r²SCAN+rVV10": 4.5, "one-shot HSE06": 5.73, "HSE06": 5.64}], "agreement": {"margin": 0.05, "all methods": {"on_each_member's_sign": {"agree": 2, "disagree": 0}, "on_each_pair's_order": {"agree": 0, "disagree": 0, "too_close_to_tell": 1}}, "one-shot HSE06 against r²SCAN+rVV10": {"on_each_member's_sign": {"agree": 2, "disagree": 0}, "on_each_pair's_order": {"agree": 0, "disagree": 0, "too_close_to_tell": 1}, "mean_difference": 1.25, "mean_absolute_difference_as_percent_of_the_mean_size": 27.9, "mean_absolute_difference_in_changes_between_members_as_percent_of_their_mean_size": 50.0}, "HSE06 against r²SCAN+rVV10": {"on_each_member's_sign": {"agree": 2, "disagree": 0}, "on_each_pair's_order": {"agree": 0, "disagree": 0, "too_close_to_tell": 1}, "mean_difference": 1.14, "mean_absolute_difference_as_percent_of_the_mean_size": 25.6, "mean_absolute_difference_in_changes_between_members_as_percent_of_their_mean_size": 16.7}}}, {"quantity": "the crystal's ionisation energy through the film's faces, as their mean, in eV", "methods_and_checks": ["Single points, in VASP unless another code is named, on r²SCAN+rVV10 structures that the learned potential PET-MAD searched, at 0 K with static nuclei. One-shot HSE06 is HSE06's energy and levels on r²SCAN+rVV10's orbitals, without self-consistency. The crystals' ionisation energies in HSE06, one-shot or self-consistent, against 9 from photoemission on oxides and GaN: 7% off on average (our mark is 10%), and 3 are too large in size; the changes between them are 71% off (mark 50%), and 24 of 27 go the right way. This missed our marks. A search with twice the effort, from another seed, found a lower form, by over 0.02 J/m², in 3 of 34 films with an ending or moved ions that keep their phase. The largest gain was 0.09 J/m², or 8% of their mean surface energy. The records give the forms so found, but a film with no such start may have missed as much. With hydrogen on the faces, the levels depend on which of several nearly tied arrangements is lowest. In 33 of our first 94 watered films with several forms, those within 0.1 eV of each other differed by over 0.5 eV in the vacuum's step, and by up to 1.9 eV, or 30% of an ionisation energy. One-shot gaps are wider than self-consistent ones by 10% in TiO2, 32% in CeO2, and within 5% of them in our other compounds that had both."], "members": [{"member": "n = 1", "note": "The bare film that its change counts from is only metastable, 0.04 J/m² over one that has left the phase, in r²SCAN+rVV10.", "r²SCAN+rVV10": 8.02, "one-shot HSE06": 8.77, "HSE06": 8.79}, {"member": "n = 2", "note": "The bare film that its change counts from is only metastable, 0.04 J/m² over one that has left the phase, in r²SCAN+rVV10.", "r²SCAN+rVV10": 7.59, "one-shot HSE06": 8.34, "HSE06": 8.4}], "agreement": {"margin": 0.05, "all methods": {"on_each_member's_sign": {"agree": 2, "disagree": 0}, "on_each_pair's_order": {"agree": 1, "disagree": 0}}, "one-shot HSE06 against r²SCAN+rVV10": {"on_each_member's_sign": {"agree": 2, "disagree": 0}, "on_each_pair's_order": {"agree": 1, "disagree": 0}, "mean_difference": 0.75, "mean_absolute_difference_as_percent_of_the_mean_size": 9.6, "mean_absolute_difference_in_changes_between_members_as_percent_of_their_mean_size": 0.0}, "HSE06 against r²SCAN+rVV10": {"on_each_member's_sign": {"agree": 2, "disagree": 0}, "on_each_pair's_order": {"agree": 1, "disagree": 0}, "mean_difference": 0.79, "mean_absolute_difference_as_percent_of_the_mean_size": 10.1, "mean_absolute_difference_in_changes_between_members_as_percent_of_their_mean_size": 9.3}}}, {"quantity": "the energy of the change from the bare film, against free HF at 0 K, in eV for each (HF taken up)", "methods_and_checks": ["Single points, in VASP unless another code is named, on r²SCAN+rVV10 structures that the learned potential PET-MAD searched, at 0 K with static nuclei. One-shot HSE06 is HSE06's energy and levels on r²SCAN+rVV10's orbitals, without self-consistency. It hasn't been checked against measurements. A search with twice the effort, from another seed, found a lower form, by over 0.02 J/m², in 3 of 34 films with an ending or moved ions that keep their phase. The largest gain was 0.09 J/m², or 8% of their mean surface energy. The records give the forms so found, but a film with no such start may have missed as much."], "members": [{"member": "n = 1", "note": "The bare film that its change counts from is only metastable, 0.04 J/m² over one that has left the phase, in r²SCAN+rVV10.", "r²SCAN+rVV10": -2.566, "r²SCAN": -2.41, "PBEsol": -2.316, "LDA": -2.788, "one-shot HSE06": -2.172, "HSE06": -2.173}, {"member": "n = 2", "note": "The bare film that its change counts from is only metastable, 0.04 J/m² over one that has left the phase, in r²SCAN+rVV10.", "r²SCAN+rVV10": -2.155, "r²SCAN": -2.012, "PBEsol": -1.879, "LDA": -2.29, "one-shot HSE06": -1.793, "HSE06": -1.795}], "agreement": {"margin": 0.03, "all methods": {"on_each_member's_sign": {"agree": 2, "disagree": 0}, "on_each_pair's_order": {"agree": 1, "disagree": 0}}, "r²SCAN against r²SCAN+rVV10": {"on_each_member's_sign": {"agree": 2, "disagree": 0}, "on_each_pair's_order": {"agree": 1, "disagree": 0}, "mean_difference": 0.149, "mean_absolute_difference_as_percent_of_the_mean_size": 6.3, "mean_absolute_difference_in_changes_between_members_as_percent_of_their_mean_size": 3.2}, "PBEsol against r²SCAN+rVV10": {"on_each_member's_sign": {"agree": 2, "disagree": 0}, "on_each_pair's_order": {"agree": 1, "disagree": 0}, "mean_difference": 0.263, "mean_absolute_difference_as_percent_of_the_mean_size": 11.1, "mean_absolute_difference_in_changes_between_members_as_percent_of_their_mean_size": 6.3}, "LDA against r²SCAN+rVV10": {"on_each_member's_sign": {"agree": 2, "disagree": 0}, "on_each_pair's_order": {"agree": 1, "disagree": 0}, "mean_difference": -0.179, "mean_absolute_difference_as_percent_of_the_mean_size": 7.6, "mean_absolute_difference_in_changes_between_members_as_percent_of_their_mean_size": 21.2}, "one-shot HSE06 against r²SCAN+rVV10": {"on_each_member's_sign": {"agree": 2, "disagree": 0}, "on_each_pair's_order": {"agree": 1, "disagree": 0}, "mean_difference": 0.378, "mean_absolute_difference_as_percent_of_the_mean_size": 16.0, "mean_absolute_difference_in_changes_between_members_as_percent_of_their_mean_size": 7.8}, "HSE06 against r²SCAN+rVV10": {"on_each_member's_sign": {"agree": 2, "disagree": 0}, "on_each_pair's_order": {"agree": 1, "disagree": 0}, "mean_difference": 0.376, "mean_absolute_difference_as_percent_of_the_mean_size": 16.0, "mean_absolute_difference_in_changes_between_members_as_percent_of_their_mean_size": 8.0}}}, {"quantity": "the mean surface stress, in N/m", "methods_and_checks": ["Single points, in VASP unless another code is named, on r²SCAN+rVV10 structures that the learned potential PET-MAD searched, at 0 K with static nuclei. One-shot HSE06 is HSE06's energy and levels on r²SCAN+rVV10's orbitals, without self-consistency. It hasn't been checked against measurements. A search with twice the effort, from another seed, found a lower form, by over 0.02 J/m², in 3 of 34 films with an ending or moved ions that keep their phase. The largest gain was 0.09 J/m², or 8% of their mean surface energy. The records give the forms so found, but a film with no such start may have missed as much."], "members": [{"member": "n = 1", "note": "The bare film that its change counts from is only metastable, 0.04 J/m² over one that has left the phase, in r²SCAN+rVV10.", "r²SCAN+rVV10": 0.06}, {"member": "n = 2", "note": "The bare film that its change counts from is only metastable, 0.04 J/m² over one that has left the phase, in r²SCAN+rVV10.", "r²SCAN+rVV10": -0.86}]}, {"quantity": "the vacuum's level beside the polarisation's negative face, over that beside its positive one, in eV", "methods_and_checks": ["Single points, in VASP unless another code is named, on r²SCAN+rVV10 structures that the learned potential PET-MAD searched, at 0 K with static nuclei. One-shot HSE06 is HSE06's energy and levels on r²SCAN+rVV10's orbitals, without self-consistency. It hasn't been checked against measurements. A search with twice the effort, from another seed, found a lower form, by over 0.02 J/m², in 3 of 34 films with an ending or moved ions that keep their phase. The largest gain was 0.09 J/m², or 8% of their mean surface energy. The records give the forms so found, but a film with no such start may have missed as much. With hydrogen on the faces, the levels depend on which of several nearly tied arrangements is lowest. In 33 of our first 94 watered films with several forms, those within 0.1 eV of each other differed by over 0.5 eV in the vacuum's step, and by up to 1.9 eV, or 30% of an ionisation energy."], "members": [{"member": "n = 1", "note": "The bare film that its change counts from is only metastable, 0.04 J/m² over one that has left the phase, in r²SCAN+rVV10.", "r²SCAN+rVV10": 0.22, "r²SCAN": 0.22, "PBEsol": 0.2, "LDA": 0.19}, {"member": "n = 2", "note": "The bare film that its change counts from is only metastable, 0.04 J/m² over one that has left the phase, in r²SCAN+rVV10.", "r²SCAN+rVV10": 0.18, "r²SCAN": 0.18, "PBEsol": 0.16, "LDA": 0.17}], "agreement": {"margin": 0.05, "all methods": {"on_each_member's_sign": {"agree": 2, "disagree": 0}, "on_each_pair's_order": {"agree": 0, "disagree": 0, "too_close_to_tell": 1}}, "r²SCAN against r²SCAN+rVV10": {"on_each_member's_sign": {"agree": 2, "disagree": 0}, "on_each_pair's_order": {"agree": 0, "disagree": 0, "too_close_to_tell": 1}, "mean_difference": 0.0, "mean_absolute_difference_as_percent_of_the_mean_size": 0.0, "mean_absolute_difference_in_changes_between_members_as_percent_of_their_mean_size": null}, "PBEsol against r²SCAN+rVV10": {"on_each_member's_sign": {"agree": 2, "disagree": 0}, "on_each_pair's_order": {"agree": 0, "disagree": 0, "too_close_to_tell": 1}, "mean_difference": -0.02, "mean_absolute_difference_as_percent_of_the_mean_size": 10.0, "mean_absolute_difference_in_changes_between_members_as_percent_of_their_mean_size": null}, "LDA against r²SCAN+rVV10": {"on_each_member's_sign": {"agree": 2, "disagree": 0}, "on_each_pair's_order": {"agree": 0, "disagree": 0, "too_close_to_tell": 1}, "mean_difference": -0.02, "mean_absolute_difference_as_percent_of_the_mean_size": 10.0, "mean_absolute_difference_in_changes_between_members_as_percent_of_their_mean_size": null}}}, {"quantity": "the polar shift in the film's middle, as a percentage of the crystal's", "methods_and_checks": ["Single points, in VASP unless another code is named, on r²SCAN+rVV10 structures that the learned potential PET-MAD searched, at 0 K with static nuclei. One-shot HSE06 is HSE06's energy and levels on r²SCAN+rVV10's orbitals, without self-consistency. It hasn't been checked against measurements. A search with twice the effort, from another seed, found a lower form, by over 0.02 J/m², in 3 of 34 films with an ending or moved ions that keep their phase. The largest gain was 0.09 J/m², or 8% of their mean surface energy. The records give the forms so found, but a film with no such start may have missed as much. With hydrogen on the faces, the levels depend on which of several nearly tied arrangements is lowest. In 33 of our first 94 watered films with several forms, those within 0.1 eV of each other differed by over 0.5 eV in the vacuum's step, and by up to 1.9 eV, or 30% of an ionisation energy."], "members": [{"member": "n = 1", "note": "The bare film that its change counts from is only metastable, 0.04 J/m² over one that has left the phase, in r²SCAN+rVV10.", "r²SCAN+rVV10": 97.0}, {"member": "n = 2", "note": "The bare film that its change counts from is only metastable, 0.04 J/m² over one that has left the phase, in r²SCAN+rVV10.", "r²SCAN+rVV10": 100.0}]}]}